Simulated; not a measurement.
{"formula": "Sr3GaN3", "space_group": "P6_3/m", "property": "surface energy and band edges", "of": {"face": "(0 0 0 1)", "termination": "Sr3GaN3, with Sr3GaN3 at 2.70 Å beneath it as cut"}, "method": {"name": "r²SCAN on a slab, with HSE06 for the band edges that are marked so", "program": "dft", "known_error": "In our tests on ten faces, ionisation energies were on average 0.4 eV off in HSE06 and 0.8 in r²SCAN, and up to 1.1 and 1.7 too low (MgO), and seven faces' affinities 0.3 and 0.4 eV off on average, and up to 0.9 and 1.2; the surface energy is untested."}, "notes": ["The cut breaks 12.1 Sr–N (2.72 Å) bonds per nm², for the two new faces together.", "The slab is bare and stoichiometric. A learned potential (PET-OMat) chose its cut and starting positions, from which r²SCAN relaxed it, with its middle held. A reconstruction may have been missed."], "values": {"surface_energy_J_per_m2": 0.6, "ionisation_energy_eV": 3.63, "electron_affinity_eV": 2.74, "ionisation_energy_hse06_eV": 3.98, "electron_affinity_hse06_eV": 2.55, "gap_at_face_eV": 0.89, "tensile_surface_stress_averaged_over_directions_N_per_m": 1.4, "outer_atoms_move_out_from_slab_middle_A": {"Sr": -0.06, "Ga": 0.08, "N": -0.08}}, "structure": {"cell": {"a": 7.57, "c": 5.408}, "sites": [["Sr", "6h", 0.358, 0.0719, 0.25], ["Ga", "2c", "1/3", "2/3", 0.25], ["N", "6h", 0.0956, 0.693, 0.25]], "relaxed_in": "r²SCAN", "starting_structure": "a measured one from the Crystallography Open Database", "slab": {"atoms": 42, "thickness_A": 16.2, "surface_cell": {"a": 7.57, "b": 7.57, "gamma": 120.0}}}, "ground_state": {"method": "r²SCAN", "program": "dft", "energy_above_hull_meV_per_atom": 0, "magnetic_order": "none"}, "notes_on_the_results": {"notes": ["The remaining notes are on the crystal's structure and ground state.", "At its size, the gap in r²SCAN is typically 20 to 40% too narrow, by our tests, and can be under half the real one."]}, "run_times": {"this_property": ["The learned potential PET-OMat, first guess at the structure, which DFT may not use (14 atoms): 9 s on 4 vCPUs (AMD EPYC).", "The learned potential PET-OMat, screening and relaxations of candidate slabs, 3 runs (at most 128 atoms): from 61 s (1 face) to 4.6 min (13 faces) on 16 vCPUs (Intel Xeon), summing to 6.8 min.", "r²SCAN relaxation in a fixed cell, 2 runs (9 k-points, cell with vacuum, 4 steps): 31 s (28 atoms) and 42 s (42 atoms) on 4 vCPUs (Intel Xeon).", "r²SCAN relaxation in a fixed cell (28 atoms, 15 k-points, cell with vacuum, 6 steps): 3 s on one H100 GPU.", "r²SCAN single point, 4 runs: from 6 s (14 atoms, 112 k-points) to 42 s (42 atoms, 16 k-points, cell with vacuum) on 4 vCPUs, summing to 94 s.", "r²SCAN single point (28 atoms, 24 k-points, cell with vacuum): 12 s on 16 vCPUs (AMD EPYC).", "r²SCAN single point with band energies, 3 runs (cell with vacuum): from 24 s (42 atoms, 16 k-points, bands at 8 k-points) to 94 s (70 atoms, 16 k-points, bands at 17 k-points) on 16 vCPUs (AMD EPYC), summing to 2.8 min.", "r²SCAN single point with band energies (14 atoms, 80 k-points, bands at 1 k-point): 9 s on 4 vCPUs (AMD EPYC).", "HSE06 single point with band energies (14 atoms, 80 k-points, bands at 1 k-point): 24 s on 16 vCPUs (AMD EPYC).", "r²SCAN single point, 3 runs: from 16 s (28 atoms, 9 k-points, cell with vacuum) to 33 s (14 atoms, 144 k-points) on 4 vCPUs (AMD EPYC), summing to 72 s.", "r²SCAN single point, 4 runs (cell with vacuum): from 19 s (42 atoms, 6 k-points) to 59 s (70 atoms, 16 k-points) on 16 vCPUs (AMD EPYC), summing to 2.4 min.", "HSE06 single point, 3 runs (cell with vacuum): from 28 s (28 atoms, 9 k-points) to 1.9 min (42 atoms, 6 k-points) on 16 vCPUs (AMD EPYC), summing to 2.9 min.", "r²SCAN relaxation in a fixed cell, 3 runs (cell with vacuum): from 24 s (42 atoms, 15 k-points, 5 steps) to 42 s (70 atoms, 9 k-points, 5 steps) on 16 vCPUs (AMD EPYC), summing to 98 s.", "r²SCAN single point with band energies (14 atoms, 96 k-points, bands at 1 k-point): 9 s on 4 vCPUs (Intel Xeon Platinum 8488C).", "Together these used 4.8 vCPU-hours and 3 s of an H100.", "These runs were for 3 cuts of its faces together."]}}